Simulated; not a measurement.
{"formula": "CuAlS2", "space_group": "I-42d", "property": "Seebeck coefficient against doping and temperature", "of": {"carriers": "electrons"}, "method": {"name": "Boltzmann equation at a constant relaxation time, on HSE06's bands with spin–orbit coupling, as our own script fitted them to its levels and r²SCAN's", "program": "The DFT code and BoltzTraP2 26.3.1", "known_error": "In our only tests with gaps over 1 eV in r²SCAN, on three oxides and TiCoSb, whose gaps reach 2.2 eV, it fell short of all 14 measured coefficients, typically by a third."}, "notes": ["BoltzTraP2 interpolated the bands from 149 k-points that symmetry leaves distinct, and misses further points near the edges by about 1 meV.", "Each mass is that of one parabolic band with as many electrons and the same conductivity or Seebeck coefficient.", "The values without an axis are for grains of all orientations side by side.", "While one sign of carrier conducts, the coefficient depends on how the relaxation time changes with energy, and not on its length. The second set of values has scattering in proportion to the density of states, which in doped crystals missed measurements by more, nearly always falling short, and sometimes had the wrong sign.", "Doping only moves the Fermi level in the static crystal's bands, which is crude at 10²¹ per cm³. Phonon drag and polarons are left out, and whether the crystal can be so doped or so heated isn't calculated.", "The remaining notes are on the crystal's structure and ground state.", "r²SCAN puts Cu's and Ag's filled d levels too high, so such a compound's gap is typically 0.6 to 1.1 eV too narrow, and can close."], "values": {"net_doping_per_cm3": [1e+18, 1e+19, 1e+20, 1e+21], "seebeck_coefficient_microvolt_per_K": {"300 K": [-426, -236, -105, -34], "600 K": [-551, -356, -186, -67], "900 K": [-625, -428, -242, -95]}, "seebeck_coefficient_with_scattering_by_density_of_states_microvolt_per_K": {"300 K": [-362, -174, -31, -16], "600 K": [-458, -263, -98, -33], "900 K": [-526, -330, -153, -51]}, "seebeck_coefficient_by_axis_microvolt_per_K": {"a": {"300 K": [-423, -233, -99, -34], "600 K": [-543, -348, -179, -67], "900 K": [-618, -421, -237, -97]}, "c": {"300 K": [-434, -245, -121, -35], "600 K": [-570, -376, -203, -66], "900 K": [-640, -443, -255, -92]}}, "conductivity_over_relaxation_time_1e18_per_ohm_m_s": {"300 K": [0.08, 0.79, 7.3, 58], "600 K": [0.073, 0.73, 6.9, 57], "900 K": [0.067, 0.67, 6.5, 56]}, "conductivity_over_relaxation_time_by_axis_1e18_per_ohm_m_s": {"a": {"300 K": [0.09, 0.89, 7.9, 57], "600 K": [0.079, 0.79, 7.3, 56], "900 K": [0.071, 0.7, 6.7, 55]}, "c": {"300 K": [0.059, 0.59, 6.1, 61], "600 K": [0.061, 0.61, 6.2, 60], "900 K": [0.061, 0.61, 6.1, 57]}}, "fermi_level_above_the_conduction_band_bottom_eV": {"300 K": [-0.06, 0.01, 0.12, 0.37], "600 K": [-0.19, -0.06, 0.08, 0.36], "900 K": [-0.34, -0.16, 0.04, 0.34]}, "conductivity_mass_in_electron_masses": {"300 K": [0.35, 0.36, 0.38, 0.48], "600 K": [0.38, 0.39, 0.41, 0.49], "900 K": [0.42, 0.42, 0.43, 0.5]}, "seebeck_mass_in_electron_masses": {"300 K": [0.59, 0.6, 0.82, 1.1], "600 K": [0.78, 0.79, 0.91, 1.1], "900 K": [0.92, 0.93, 0.99, 1.1]}, "highest_power_factor_over_relaxation_time_1e10_W_per_m_K2_s": {"300 K": 9.4, "600 K": 30, "900 K": 54}, "doping_at_that_power_factor_per_cm3": {"300 K": 2e+20, "600 K": 4e+20, "900 K": 5e+20}, "seebeck_coefficient_at_that_power_factor_microvolt_per_K": {"300 K": -76, "600 K": -112, "900 K": -130}, "with_a_coefficient_of_at_least_100_microvolt_per_K": {"highest_power_factor_over_relaxation_time_1e10_W_per_m_K2_s": {"300 K": 8.3}, "doping_at_that_power_factor_per_cm3": {"300 K": 1e+20}, "seebeck_coefficient_at_that_power_factor_microvolt_per_K": {"300 K": -101}}, "gap_of_these_bands_eV": 3.15}, "structure": {"cell": {"a": 5.294, "c": 10.478}, "sites": [["Cu", "4a", 0, 0, 0], ["Al", "4b", 0, 0, 0.5], ["S", "8d", 0.2568, 0.25, 0.125]], "relaxed_in": "r²SCAN", "starting_structure": "a measured one from the Crystallography Open Database"}, "ground_state": {"method": "r²SCAN", "program": "dft", "energy_above_hull_meV_per_atom": 0, "magnetic_order": "none"}, "notes_on_the_results": {"notes": ["The bands are r²SCAN's, corrected by a fit to HSE06's own levels at 56 k-points. Near the edges the fit misses a point that is left out of it by about 3 meV, on average.", "The bands have a gap of 3.16 eV, against a gap of 2.27 eV in r²SCAN with spin–orbit coupling.", "Within 0.3 eV of their bottom, the conduction bands have minima at Γ (one valley, shared by 2 bands) and at the zone-boundary point k = (0, 0, 1) (one valley, shared by 2 bands, 0.12 eV higher). Here k is in the reciprocal axes of the conventional cell. Valleys with a barrier of under 15 meV between them count as one.", "The highest power factor is sought among the dopings of 10¹⁷ to 10²¹ per cm³ that give the coefficient the carriers' own sign, and leave the Fermi level within 0.5 eV of the gap. At 300 K its coefficient is under 100 μV/K in size, so the carriers' own conduction of heat would leave a poor thermoelectric."]}, "run_times": {"this_property": ["r²SCAN+SOC single point with band energies, 3 runs (8 atoms, 75 k-points): from 9 s (bands at 45 k-points) to 52 s (bands at 98 k-points) on 16 vCPUs, summing to 77 s.", "r²SCAN+SOC single point with band energies, 2 runs (8 atoms, 75 k-points, bands at 8 k-points): 40 to 61 s each on 4 vCPUs (Intel Xeon).", "Gaussian-process model of a hybrid's correction to the bands, 3 runs: 1 to 3 s each on 4 vCPUs (AMD EPYC), summing to 6 s.", "HSE06+SOC single point with band energies, 2 runs (8 atoms, 32 k-points, light settings): 3.2 min (bands at 20 k-points) and 4.5 min (bands at 28 k-points) on 16 vCPUs (AMD EPYC).", "BoltzTraP2, band interpolation and Boltzmann transport (8 atoms, 18 bands, 149 irreducible k-points): 9 s on 4 vCPUs (AMD EPYC).", "BoltzTraP2, band interpolation and search for valleys (8 atoms, 18 bands, 149 irreducible k-points): 5 s on 4 vCPUs (AMD EPYC).", "Together these used 2.5 vCPU-hours."]}}